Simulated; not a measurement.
{"formula": "K3InBi2", "space_group": "Ibam", "property": "relaxed structure and formation energy", "method": {"name": "r²SCAN+rVV10", "program": "dft"}, "notes": ["A learned potential took the relaxation's first steps, and DFT finished it. No distortion of lower symmetry was looked for, except any that an order of spins or orbitals brings, so the crystal may be unstable against one.", "The values with spin–orbit coupling rest on a further run, with no atom moved. All the others leave it out.", "The hull is built from a list of measured and predicted phases of these elements, in the same method. Most of those were relaxed by a learned potential and then loosely by DFT, which in a few left the potential's cell as it was.", "Without spin–orbit coupling, which lowers free atoms of Tl, Pb, Bi and Po, the cohesive energy is too high.", "A label such as K1 counts that element's sites, in the structure's order.", "The formation energy is relative to bcc K, fcc In and rhombohedral Bi.", "Our list of phases has no other structure of this formula, so none was compared.", "Its two gaps alone don't show whether spin–orbit coupling has inverted the bands.", "Without spin–orbit coupling, the gap in r²SCAN+rVV10 of a compound of Pb, Bi or Po can be far wider than the real one, as it is in PbTe and Bi₂Te₃.", "With spin–orbit coupling a gap in r²SCAN+rVV10 is usually too narrow, unless the bands are inverted, so it needn't be nearer the real one than the gap without."], "caution": "Some of these results are doubtful; see the notes after them.", "structure": {"cell": {"a": 8.377, "b": 15.568, "c": 7.525}, "sites": [["K", "4a", 0, 0, 0.25], ["K", "8j", 0.2019, 0.3268, 0], ["In", "4b", 0.5, 0, 0.25], ["Bi", "8j", 0.2005, 0.6036, 0]], "relaxed_in": "r²SCAN+rVV10", "before_relaxation": {"source": "a calculated one from the Open Quantum Materials Database", "space_group": "Ibam", "cell": {"a": 8.737, "b": 15.564, "c": 7.709}, "sites": [["K", "4a", 0, 0, 0.25], ["K", "8j", 0.1851, 0.3236, 0], ["In", "4b", 0.5, 0, 0.25], ["Bi", "8j", 0.2008, 0.6001, 0]]}}, "values": {"formation_energy_eV_per_atom": -0.482, "energy_above_hull_meV_per_atom": 8, "cohesive_energy_eV_per_atom": 2.23, "band_gap_eV": 0.6, "gap_is_direct": true, "least_direct_gap_eV": 0.6, "density_g_per_cm3": 4.4, "volume_Å3_per_atom": 40.89, "magnetic_order": "none", "formation_energy_with_spin_orbit_eV_per_atom": -0.479, "band_gap_with_spin_orbit_eV": 0.13, "least_direct_gap_with_spin_orbit_eV": 0.13, "dimensions_of_bonding": 3, "is_polar": false, "nearest_neighbours_Å": {"In–Bi": 2.99, "K–Bi": 3.53}, "neighbours": {"K1": "4 Bi at 3.53 Å and 6 K (2 at 3.76 and 4 at 4.13 Å)", "K2": "5 Bi at 3.54 to 4.31 Å, 2 In at 3.70 Å and 4 K (2 at 4.13 and 2 at 4.53 Å) [1 more Bi at 5.12 Å]", "In": "4 Bi at 2.99 Å and 4 K at 3.70 Å", "Bi": "2 In at 2.99 Å (78° apart) and 6 K at 3.53 to 3.92 Å [1 more K at 4.31 Å]"}, "shortest_distances_of_other_pairs_Å": {"In–In": 3.76}, "lowest_mixture_of_other_formulas": [{"formula": "K11In6Bi9", "space_group": "P-1", "share_of_atoms": 0.542, "formation_energy_eV_per_atom": -0.475, "structure_is_from": "the Materials Project"}, {"formula": "K6InBi3", "space_group": "P-1", "share_of_atoms": 0.417, "formation_energy_eV_per_atom": -0.508, "structure_is_by_analogy": true}, {"formula": "KBi", "space_group": "P2_1/c", "share_of_atoms": 0.042, "formation_energy_eV_per_atom": -0.477, "structure_is_from": "the Materials Project"}], "energy_above_that_mixture_meV_per_atom": 8}, "notes_on_the_results": {"notes": ["With a gap as narrow as this crystal's, r²SCAN+rVV10 can put the wrong valley lowest, as it does in Ge.", "The relaxed crystal is itself among the listed phases, one built by analogy with a form of K₃InP₂.", "No moments survive from a start with parallel spins.", "The band gap is direct, at Γ."], "on_the_method": {"known_error": "On compounds with a large volume per atom in our tests, it missed measured formation enthalpies by 0.06 eV per atom and volumes by 1.7% on average. Its competing phases and elements may have used any of our builds. Put on one zero, their energies agreed within 0.13 meV per atom in nine of ten, but about one magnetic run in fifty ended in another state."}}, "run_times": {"relaxation_and_ground_state": ["The learned potential PET-MAD, first guess at the structure, which DFT may not use (12 atoms): 14 s on 4 vCPUs (AMD EPYC).", "r²SCAN+rVV10 single point, 2 runs (12 atoms): 18 s (32 k-points) and 23 s (3×3×3 k-mesh, spin-polarised) on 4 vCPUs (Intel Xeon).", "r²SCAN+rVV10 relaxation, 2 runs (12 atoms): 7 s (75 k-points, 2 steps) and 9 s (48 k-points, 6 steps) on 16 vCPUs (AMD EPYC).", "r²SCAN+rVV10 single point with band energies, 2 runs (12 atoms, 48 k-points): 5 s (bands at 15 k-points) and 17 s (bands at 62 k-points) on 16 vCPUs.", "r²SCAN+rVV10+SOC single point with band energies, 2 runs (12 atoms, 32 k-points): 10 s (bands at 10 k-points) and 14 s (with a search for the band edges over many further k-points) on 16 vCPUs (AMD EPYC).", "Together these used 20 vCPU-minutes."]}}